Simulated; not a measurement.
{"formula": "La2PdSn8", "space_group": "P4/mmm", "property": "electric field gradients and quadrupole couplings", "method": {"name": "r²SCAN", "program": "dft", "known_error": "In our tests on 74 crystals, 83 quadrupole couplings of various elements lay typically 10% from the measured ones, and within 25% four times in five, though small ones can be far off."}, "notes": ["The gradients are for atoms at rest. Vzz is the tensor's principal value of largest size. A coupling is the size of eQVzz/h, for the isotope's tabulated quadrupole moment Q (Stone, IAEA, INDC(NDS)-0833, 2021). A site's number counts its element's sites in the structure's order.", "Spin–orbit coupling is left out, which can move the gradients at and beside Sn. In our tests it moved some heavy elements' by next to nothing, and Bi's in Bi₂Se₃ by over half.", "The remaining notes are on the crystal's structure and ground state.", "r²SCAN puts grey tin, the reference for Sn, about 0.1 eV per atom too far below white tin, the metal (against the real difference in Mehl et al., arXiv:2010.07168). So a metal's formation energy can be about 0.1 eV too high for each Sn atom, as our fit to measured intermetallics also finds, with a wide scatter. That changes its energy above the hull only where elemental Sn is a competing phase."], "caution": "Some of these results are doubtful; see the notes after them.", "values": {"sites": {"La": {"Vzz_1e21_V_per_m2": 1.33, "asymmetry": 0.0, "Vzz_axis": "along c", "isotope": "139La", "quadrupole_coupling_size_MHz": 6.62, "highest_NQR_line_MHz": 1.42}, "Pd": {"Vzz_1e21_V_per_m2": null}, "Sn1": {"Vzz_1e21_V_per_m2": 19.2, "asymmetry": 0.09}, "Sn2": {"Vzz_1e21_V_per_m2": 19.2, "asymmetry": 0.0}, "Sn3": {"Vzz_1e21_V_per_m2": 12.0, "asymmetry": 0.01}}}, "structure": {"cell": {"a": 4.804, "c": 12.599}, "sites": [["La", "2g", 0, 0, 0.3144], ["Pd", "1a", 0, 0, 0], ["Sn", "2e", 0, 0.5, 0.5], ["Sn", "2h", 0.5, 0.5, 0.306], ["Sn", "4i", 0, 0.5, 0.1215]], "relaxed_in": "r²SCAN", "starting_structure": "a calculated one from the Alexandria database"}, "ground_state": {"method": "r²SCAN", "program": "dft", "energy_above_hull_meV_per_atom": 98, "magnetic_order": "none"}, "notes_on_the_results": {"notes": ["In 10²¹ V/m², Vzz comes out as +0.21 (asymmetry 0.00) at Pd. That isn't given as a value, since it changes much with the k-points.", "At La, a coarser mesh of k-points changes the gradient by 9%.", "At Sn1, Sn2 and Sn3, a coarser mesh of k-points may change the gradient by up to a quarter, or by 0.04 × 10²¹ V/m² where it is small."]}, "run_times": {"this_property": ["r²SCAN single point with electric field gradients (11 atoms, 845 k-points): 10 s on 16 vCPUs (AMD EPYC).", "r²SCAN single point with electric field gradients (11 atoms, 300 k-points): 22 s on 4 vCPUs (AMD EPYC).", "Together these used 4.1 vCPU-minutes."]}}